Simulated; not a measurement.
{"formula": "Ti3MoIr2", "space_group": "P4/mmm", "property": "Bader charges", "method": {"name": "r²SCAN, with Bader's analysis of the density", "program": "our DFT code", "known_error": "In our tests on over 100 crystals, our DFT code's and VASP's mean charges of an element differed by 0.01 e in the median, and by about 0.3 e at most, in perchlorates, where our DFT code's match a calculation with all the electrons."}, "notes": ["Sites are numbered by element in the order of the structure's list, and are given only where an element's atoms differ by 0.05 e or more.", "A Bader charge is not an oxidation state: in a salt it's usually smaller, and in an alloy it also counts how the atoms share the space.", "Our own script averages the atoms' charges, and gives any maximum of the density on a bond between two like atoms of a non-metal or metalloid to those atoms.", "Electrons between the atoms, as in an electride, count as an atom's unless the density has a maximum there.", "The values leave out spin–orbit coupling."], "values": {"mean_charges_e": {"Ti": 1.4, "Mo": -0.99, "Ir": -1.61}, "charges_of_unlike_sites_e": {"Ti1": 1.59, "Ti2": 1.31}, "mean_basin_volumes_Å3": {"Ti": 9.3, "Mo": 19.4, "Ir": 21.6}}, "structure": {"cell": {"a": 3.116, "c": 9.319}, "sites": [["Ti", "1a", 0, 0, 0], ["Ti", "2g", 0, 0, 0.3381], ["Mo", "1d", 0.5, 0.5, 0.5], ["Ir", "2h", 0.5, 0.5, 0.1617]], "relaxed_in": "r²SCAN", "starting_structure": "a calculated one from the Alexandria database"}, "ground_state": {"method": "r²SCAN", "program": "our DFT code", "energy_above_hull_meV_per_atom": 80, "magnetic_order": "none"}, "notes_on_the_results": {"notes": ["The remaining notes are on the crystal's structure and ground state.", "The crystal lies 80 meV per atom above another structure of this formula, one from Alexandria in space group Cmmm."]}, "run_times": {"this_property": ["Our DFT code, r²SCAN single point with Bader charges (6 atoms, 968 k-points): 25 s on 4 vCPUs (Intel Xeon)."]}}